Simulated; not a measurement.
{"formula": "BaNiO3", "space_group": "P6_3/mmc", "property": "effective masses", "method": {"name": "r²SCAN+U without spin–orbit coupling or phonons, as the bare bands' conductivity masses, averaged over each edge's carriers at 300 K", "program": "The DFT code and BoltzTraP2 26.3.1", "known_error": "We have no test on bands as narrow as its holes', whose masses depend strongly on the functional and the U, and whose real carriers often hop as small polarons."}, "notes": ["A carrier's mass is the harmonic mean over directions.", "The distance to the next band is the least at one k-point, among the states within 0.1 eV of the edge.", "Coordinates of k are in the reciprocal axes of the conventional cell.", "The remaining notes are on the crystal's structure and ground state.", "In a compound of low-spin Fe, Co or Ni without moments, the gap in r²SCAN+U can be too wide as well as too narrow."], "caution": "Some of these results are doubtful; see the notes after them.", "structure": {"cell": {"a": 5.65, "c": 4.779}, "sites": [["Ba", "2c", "1/3", "2/3", 0.25], ["Ni", "2a", 0, 0, 0], ["O", "6h", 0.8531, 0.7062, 0.25]], "relaxed_in": "r²SCAN+U (U = 2.4 eV on Ni)", "starting_structure": "a measured one from the Crystallography Open Database"}, "values": {"electron_mass_mₑ": 2.1, "electron_masses_by_direction_mₑ": {"in the ab plane": 3.3, "along c": 1.2}, "electron_density_of_states_mass_mₑ": 6.7, "effective_density_of_conduction_states_at_300_K_per_cm3": 4.4e+20, "conduction_bottom_at": "near k = (0.5, 0, 0.36)", "distance_to_the_next_conduction_band_eV": 0.0, "hole_mass_mₑ": 3.6, "hole_masses_by_direction_mₑ": {"in the ab plane": 3.5, "along c": 3.8}, "hole_density_of_states_mass_mₑ": 5.6, "effective_density_of_valence_states_at_300_K_per_cm3": 3.4e+20, "valence_top_at": "Γ", "distance_to_the_next_valence_band_eV": 0.0}, "ground_state": {"method": "r²SCAN+U", "program": "dft", "energy_above_hull_meV_per_atom": 0, "magnetic_order": "none"}, "notes_on_the_results": {"notes": ["HSE06 puts the conduction bottom at Γ, so the electrons' masses may differ from these."]}, "run_times": {"this_property": ["r²SCAN+U single point with band energies, 2 runs (10 atoms, 392 k-points): 8 s (bands at 50 k-points) and 8 s (bands at 1 k-point) on 4 vCPUs (AMD EPYC).", "r²SCAN+U single point with band energies, 5 runs (10 atoms, 392 k-points): from 6 s (bands at 156 k-points) to 12 s (bands at 320 k-points) on 16 vCPUs, summing to 46 s.", "BoltzTraP2, band interpolation and Boltzmann transport (10 atoms, 10 bands, 622 irreducible k-points): 46 s on 4 vCPUs (Intel Xeon).", "Together these used 16 vCPU-minutes."]}}